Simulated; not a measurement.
{"property": "formation energy and charge levels of a defect in a 2D semiconductor or insulator", "host": "monolayer PdSe₂ (pentagonal)", "formula": "PdSe2", "defect": "an adatom of Li", "symbol": "Li_ad", "series": ["Adatoms on monolayer PdSe₂, with what is put in changing", "Monolayers with Li as an adatom, with the host changing"], "method": "Plane-wave PAW DFT in our DFT code, on a free-standing monolayer that repeats only in its plane, with no symmetry and no vibrations. r²SCAN+rVV10 made 103 rough relaxations in a cell of 48 sites at one k-point, from different sites, remade bonds, random moves and net spins, and from the lowest neutral shapes among 120 relaxations in a learned potential. The search had no starts from the learned potential PET-MAD. In 3,051 other cases its starts gave a neutral form over 0.1 eV (4% of a typical gap) below the other first starts' in 1.0%, and such a form of another defect in 2.4%. That test covered only neutral states. r²SCAN+rVV10 relaxed the lowest few at each charge in the main cell of 72 sites at Γ, and HSE06, which has no dispersion here, relaxed the lowest few of those, and each charge's shape at the next. r²SCAN+rVV10 also tried HSE06's lowest. rev-vdW-DF2 relaxed only r²SCAN+rVV10's lowest, or failing that HSE06's. Each of these three functionals has its own lattice, which is held. Forces were brought under 0.025 eV/Å. The charges from −2 to +2 were tried. The screened hybrid is a single point on HSE06's structure. It is r²SCAN with a share of exact exchange that follows the sheet's calculated screening, from 7% at short range to 100% at long range. Spin–orbit coupling is only in the values that name it, which are single points with any moment along the normal. Each listed charge's lowest state in the main cell was tested by our DFT code's search for lower electronic states. A charged cell is corrected to a lone defect by our own form of the dielectric-slab correction (after Komsa and others, Phys. Rev. X 4, 031044), with r²SCAN+rVV10's static polarisabilities and the far atoms' potentials.", "lab_check_and_known_error": "This kind missed its lab check for levels, sites and ionisation energies, and passed it for the type of doping. The levels were measured by tunnelling in Mo and W dichalcogenides on substrates, while these sheets are free, and are themselves uncertain by 0.1 to 0.35 eV. With spin–orbit shifts added, HSE06's one-electron levels missed 21 measured depths by 0.30 eV on average (14% of the gap, against a mark of 10%), mostly by being shallower, and ordered 87% of clearly different pairs rightly. Its charge transition levels missed 12 by 0.29 eV (15%), the screened hybrid's by 0.27 (14%), and both ordered only 55% rightly. HSE06 had the measured type of doping in 24 of 26 cases, and the site, shape or spin in 10 of 14, some of them measured on thicker crystals, and two hosts' ionisation energies missed by 3% on average. Before doubtful measurements were set aside those were 25 of 29, 10 of 15 and, for three hosts, 6%. No formation energy was checked against a measurement. In r²SCAN+rVV10, and mostly in Mo and W dichalcogenides, a cell about twice as large moved formation energies and levels by 0.02 eV on average (under 1% of the mean energy or gap), though a shallow carrier's can move by 0.2. In that functional VASP repeated 49 formation energies to 0.02 eV on average (0.7% of their mean size), and 99 levels to under 0.01 eV (0.3% of the gap). In 59 cases from across this kind, a search with three times the starts found an HSE06 state that was over 0.1 eV lower (4% of a typical gap) at 10 of 195 charges, by up to 0.85 eV, though at none in a Mo or W dichalcogenide.", "definitions": "A defect counts as named while its guests stay near their sites and no other atom leaves its own by most of a bond. Other defects of the same atoms, such as swaps, weren't searched in full. Charge transition levels are thermodynamic, between the lowest shapes and spins found at each charge, and include the weakly screened energy of charging a sheet in vacuum. Of the band gaps, only the screened hybrid's and G₀W₀'s have that energy too, so a level just beyond another method's edge (a negative depth) can be inside a free sheet's gap. The screened hybrid's depths can be a few tenths of an eV too large, as its gap is mostly wider than G₀W₀'s and lacks spin–orbit coupling. A substrate or a dielectric would narrow the gap, and make donors and acceptors shallower. A carrier spreads over the cell if its mean weight on the outer half of the atoms is over 60% of that on all. A charge that is only such a carrier isn't counted, and a method that doesn't hold a charge has no value for its levels. A defect that is positive at mid-gap acts as a donor, and one that is negative as an acceptor, while a neutral one may still be a deep trap. There two charges are given where a level lies within 0.1 eV, and a neutral defect's spread carrier counts as given up. The screening length is 2π times the in-plane polarisability. One-electron levels are Kohn–Sham eigenvalues above that method's valence band, aligned by the far atoms with no charge correction. They're among the ten bands on either side of the last filled one, less those that spread over the cell. Without spin or spin–orbit coupling each holds two electrons. HSE06's solid reservoirs have r²SCAN+rVV10's cells, which are scaled to its own minimum unless they hold layers, chains or molecules. In a limit that is rich in one of the host's elements, the monolayer sets the other's, and no further compound is considered. A method in which the monolayer is unstable against its elements has no such limits. Heights count from the bent sheet, and nearest atoms are in Å from the defect's middle, with z along the normal. Moments are Hirshfeld's. A small v is a vacancy.", "notes": ["HSE06 suits metals poorly, so its formation energies that rest on metallic Pd are less sure, though the levels don't rest on that. In HSE06, r²SCAN+rVV10 and rev-vdW-DF2 that metal has a cohesion of about 3.0, 4.4 and 4.0 eV an atom.", "Li_ad(-1) is counted, in r²SCAN+rVV10 and the runs that start from it, with another shape. There: One Li lies 0.35 Å beyond the sheet's outer plane of atoms, in line with a site of Se on the sheet's far side along the normal, with 2 Se at 2.37 and 2.44 Å and 2 Pd at 2.60 and 2.83 Å. Of the host's atoms, these have drawn apart: Se–Se from 2.39 to 4.01 Å. The sheet bends by 0.5 Å across the cell.", "At the charge +2, r²SCAN+rVV10 didn't hold a further hole at the defect.", "In r²SCAN+rVV10 the level to the charge -2 lies well inside the conduction band, and isn't listed."], "host_values": {"lattice_constants_Å": {"HSE06": [5.681, 5.846], "r²SCAN+rVV10": [5.642, 5.846], "rev-vdW-DF2": [5.678, 5.882]}, "bonds_in_HSE06_Å": {"Se–Se": [2.37], "Pd–Se": [2.43, 2.44]}, "band_gap_eV": {"HSE06": 2.21, "screened hybrid": 2.8, "r²SCAN+rVV10": 1.61, "rev-vdW-DF2": 1.39, "r²SCAN+rVV10 with spin–orbit coupling": 1.6, "G₀W₀ from r²SCAN, on HSE06's structure": 2.54}, "valence_band_from_the_vacuum_eV": {"HSE06": -5.97, "screened hybrid": -6.3, "r²SCAN+rVV10": -5.61, "rev-vdW-DF2": -5.6, "r²SCAN+rVV10 with spin–orbit coupling": -5.61}, "static_screening_length_in_r²SCAN+rVV10_Å": 28.5, "formation_energy_eV_per_formula_unit": {"HSE06": -1.3, "r²SCAN+rVV10": -0.51, "rev-vdW-DF2": -0.38}}, "formation_energy_when_neutral_eV": {"from bcc Li": {"HSE06": -0.46, "r²SCAN+rVV10": -0.64, "rev-vdW-DF2": -0.6}}, "energy_released_as_the_free_neutral_atom_joins_the_sheet_eV": {"HSE06": 2.01, "r²SCAN+rVV10": 2.26, "rev-vdW-DF2": 2.16}, "charge_with_the_Fermi_level_at_mid_gap": {"HSE06": "+1 or 0", "screened hybrid": "+1 or 0", "r²SCAN+rVV10": "+1 or 0", "rev-vdW-DF2": "+1 or 0"}, "charges_stable_within_the_gap": {"HSE06": [1, 0, -1], "screened hybrid": [1, 0, -1]}, "charge_transition_levels": [{"transition": "(+1/0)", "from_the_vacuum_eV": {"HSE06": -4.77, "screened hybrid": -4.88, "r²SCAN+rVV10": -4.86, "rev-vdW-DF2": -4.93, "r²SCAN+rVV10 with spin–orbit coupling": -4.86}, "above_the_valence_band_eV": {"HSE06": 1.2, "screened hybrid": 1.42, "r²SCAN+rVV10": 0.75, "rev-vdW-DF2": 0.67, "r²SCAN+rVV10 with spin–orbit coupling": 0.75}, "below_the_conduction_band_eV": {"HSE06": 1.01, "screened hybrid": 1.38, "r²SCAN+rVV10": 0.86, "rev-vdW-DF2": 0.73, "r²SCAN+rVV10 with spin–orbit coupling": 0.86}}, {"transition": "(0/-1)", "caution": "Some of these results are doubtful; see the notes after them.", "from_the_vacuum_eV": {"HSE06": -4.27, "screened hybrid": -4.25, "r²SCAN+rVV10": -4.23, "rev-vdW-DF2": -4.38, "r²SCAN+rVV10 with spin–orbit coupling": -4.23}, "above_the_valence_band_eV": {"HSE06": 1.71, "screened hybrid": 2.04, "r²SCAN+rVV10": 1.38, "rev-vdW-DF2": 1.22, "r²SCAN+rVV10 with spin–orbit coupling": 1.38}, "below_the_conduction_band_eV": {"HSE06": 0.5, "screened hybrid": 0.76, "r²SCAN+rVV10": 0.23, "rev-vdW-DF2": 0.17, "r²SCAN+rVV10 with spin–orbit coupling": 0.23}, "notes_on_the_results": {"caution": ["At the charge -1, r²SCAN+rVV10 has another shape or spin than HSE06, and rev-vdW-DF2 starts from that."]}}], "agreement_of_the_methods": "HSE06, r²SCAN+rVV10 and rev-vdW-DF2 agree on the sign of the formation energy from the elements, and span 0.18 eV, or 28% of the largest. HSE06, screened hybrid, r²SCAN+rVV10 and rev-vdW-DF2 agree on its charge at mid-gap, though a level lies close to there. From the vacuum, the 4 functionals' (+1/0) levels span 0.16 eV, or 7% of HSE06's gap. From the vacuum, the 4 functionals' (0/-1) levels span 0.15 eV, or 7% of HSE06's gap.", "states": [{"charge": 1, "method": "HSE06", "net_spin_μB": 0, "structure": "One Li lies 0.95 Å beyond the sheet's outer plane of atoms, in a hollow, with 3 Se at 2.62, 2.68 and 2.71 Å and 2 Pd at 2.71 and 2.73 Å.", "Bader_charges_e": ["Li +0.90"], "one_electron_levels_in_the_gap_eV": {"HSE06": ["2.02: empty, 58% on Se, 42% on Pd", "2.06: empty, 58% on Se, 42% on Pd", "2.13: empty, 56% on Se, 43% on Pd"], "r²SCAN+rVV10 with spin–orbit coupling": ["1.43 (×2): empty", "1.46 (×2): empty", "1.52 (×2): empty", "1.59 (×2): empty"]}, "charge_correction_eV": 0.73, "nearest_atoms": ["Li 0.00 0.00 1.57", "Se 0.56 -0.48 -0.95", "Se -2.27 1.05 0.60", "Se 1.75 -1.84 0.61", "Pd -1.69 -1.18 -0.20", "Pd 1.17 1.76 -0.16", "Se -1.06 2.48 -0.85", "Se 3.39 1.10 0.64"]}, {"charge": 0, "method": "HSE06", "net_spin_μB": 1, "structure": "One Li lies 0.79 Å beyond the sheet's outer plane of atoms, with 3 Se at 2.50, 2.54 and 2.90 Å and 2 Pd at 2.64 and 2.76 Å. Of the host's atoms, these have drawn apart: Se–Se from 2.37 to 2.97 Å. The sheet bends by 0.2 Å across the cell.", "largest_moments_μB": ["Se 0.43", "Se 0.42"], "Bader_charges_e": ["Li +0.89"], "one_electron_levels_in_the_gap_eV": {"HSE06": ["0.67: up, filled, 83% on Se, 15% on Pd", "2.11: down, empty, 75% on Se, 23% on Pd"], "r²SCAN+rVV10 with spin–orbit coupling": ["0.64: filled", "1.47: empty"]}, "nearest_atoms": ["Li 0.00 0.00 1.46", "Se 1.74 -1.76 1.09", "Se 0.33 -0.25 -1.04", "Pd -1.85 -0.96 -0.15", "Pd 0.96 1.97 -0.22", "Se -2.44 1.28 0.57", "Se 3.13 1.25 0.67"], "next_states_found": [{"higher_by_eV": {"HSE06": 0.16}, "net_spin_μB": 1, "structure": "One Li lies 0.85 Å beyond the sheet's outer plane of atoms, bridging two atoms, with 3 Se at 2.35, 2.74 and 2.80 Å and 2 Pd at 2.44 and 2.99 Å. Of the host's atoms, these have drawn apart: Se–Se from 2.37 to 2.98 Å. The sheet bends by 0.3 Å across the cell."}, {"higher_by_eV": {"HSE06": 0.2}, "net_spin_μB": 1, "structure": "One Li lies 0.80 Å beyond the sheet's outer plane of atoms, in a hollow, with 2 Pd at 2.55 and 2.77 Å and 3 Se at 2.59 and 2.63 (×2) Å. The sheet bends by 0.2 Å across the cell."}]}, {"charge": -1, "method": "HSE06", "net_spin_μB": 0, "structure": "One Se lies 0.97 Å outwards and 0.66 Å sideways from a site of Se, with 1 Li at 2.31 Å and 2 Pd at 2.45 and 2.50 Å. From it, that site's other neighbours are 1 Se at 4.14 Å. One Li lies 0.30 Å beyond the sheet's outer plane of atoms, in a hollow, with 3 Se at 2.31, 2.40 and 2.93 Å and 3 Pd at 2.55 and 3.16 (×2) Å. The sheet bends by 0.5 Å across the cell.", "Bader_charges_e": ["Se -0.62", "Li +0.87"], "one_electron_levels_in_the_gap_eV": {"HSE06": ["0.05: filled, 70% on Se, 29% on Pd", "0.20: filled, 71% on Se, 22% on Pd, 8% on Li", "0.43: filled, 77% on Se, 19% on Pd"], "r²SCAN+rVV10 with spin–orbit coupling": ["0.04 (×2): filled", "0.21 (×2): filled", "0.54 (×2): filled"]}, "charge_correction_eV": 0.7, "nearest_atoms": ["Se 0.81 -0.46 1.91", "Li -1.04 0.62 1.05", "Pd -0.20 -2.40 0.71", "Pd 2.49 0.46 0.38", "Se -1.21 1.32 -1.23", "Pd -3.30 0.61 -0.15", "Se -2.34 -1.61 -0.34", "Se 2.00 -3.21 1.25", "Pd -0.48 3.45 -0.23", "Se 1.64 2.70 0.81", "Se 3.03 -1.78 -0.34", "Se -3.87 2.86 0.46"]}], "lowest_neutral_shapes_of_the_search": [{"method": "r²SCAN+rVV10, roughly, in the small cell", "above_the_lowest_eV": 0.0, "net_spin_μB": 1, "structure": "One Li lies 0.80 Å beyond the sheet's outer plane of atoms, in a hollow, with 3 Se at 2.53, 2.57 and 2.83 Å and 2 Pd at 2.65 and 2.72 Å. Of the host's atoms, these have drawn apart: Se–Se from 2.39 to 2.98 Å. The sheet bends by 0.2 Å across the cell."}, {"method": "r²SCAN+rVV10, roughly, in the small cell", "above_the_lowest_eV": 0.18, "net_spin_μB": 1, "structure": "One Li lies 0.92 Å beyond the sheet's outer plane of atoms, in a hollow, with 2 Se at 2.46 and 2.62 Å and 2 Pd at 2.57 and 2.79 Å. Of the host's atoms, these have drawn apart: Se–Se from 2.39 to 2.93 Å. The sheet bends by 0.2 Å across the cell."}, {"method": "r²SCAN+rVV10, roughly, in the small cell", "above_the_lowest_eV": 0.24, "net_spin_μB": 1, "structure": "One Li lies 1.03 Å beyond the sheet's outer plane of atoms, in a hollow, with 2 Pd at 2.55 and 3.09 Å and 3 Se at 2.61, 2.72 and 2.92 Å. The sheet bends by 0.1 Å across the cell."}, {"method": "r²SCAN+rVV10, roughly, in the small cell", "above_the_lowest_eV": 0.27, "net_spin_μB": 1, "structure": "One Li lies 0.87 Å beyond the sheet's outer plane of atoms, in a hollow, with 3 Se at 2.60 (×2) and 2.74 Å and 2 Pd at 2.68 and 2.71 Å. The sheet bends by 0.3 Å across the cell."}], "run_times": ["r²SCAN+rVV10 single point in our DFT code (48 atoms): 26 s on 4 vCPUs (AMD EPYC).", "r²SCAN+rVV10 rough relaxations of the search, up to eight in turn, in our DFT code, 20 runs (49 atoms): 161 to 4,189 s each on 4 vCPUs (AMD EPYC 9755).", "relaxations with a learned potential, and not DFT (49 atoms): 10 s on one shared H100.", "r²SCAN+rVV10 single point in our DFT code, 5 runs (72 to 73 atoms): 30 to 134 s each on 16 vCPUs (AMD EPYC, AMD EPYC 9755).", "r²SCAN+rVV10 relaxation in our DFT code, 11 runs (73 atoms): 84 to 1,287 s each on 16 vCPUs (AMD EPYC 9755, Intel Xeon 6975P-C).", "HSE06 single point in our DFT code (72 atoms): 16 s on one H200.", "HSE06 relaxation in our DFT code, 9 runs (73 atoms): 15 to 23 s each on one H100.", "HSE06 search for a lower electronic state in our DFT code, 3 runs (73 atoms): 27 to 35 s each on one H100.", "r²SCAN+rVV10 search for a lower electronic state in our DFT code, 3 runs (73 atoms): 291 to 294 s each on 16 vCPUs (AMD EPYC 9755).", "screened hybrid single point in our DFT code (72 atoms): 26 s on one H200.", "screened hybrid single point with a search for a lower electronic state in our DFT code, 3 runs (73 atoms): 45 to 81 s each on one H100.", "rev-vdW-DF2 single point in our DFT code (72 atoms): 23 s on 16 vCPUs (AMD EPYC).", "rev-vdW-DF2 relaxation with a search for a lower electronic state in our DFT code, 3 runs (73 atoms): 107 to 295 s each on 16 vCPUs (AMD EPYC 9755).", "r²SCAN+rVV10 spin–orbit single point in our DFT code (72 atoms): 11 s on one H200.", "r²SCAN+rVV10 spin–orbit single point with a search for a lower electronic state in our DFT code, 3 runs (73 atoms): 16 to 30 s each on one H100."]}